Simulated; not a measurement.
{"formula": "IrZnIn4", "space_group": "I4/mcm", "property": "electric field gradients and quadrupole couplings", "method": {"name": "r²SCAN", "program": "dft", "known_error": "These runs use's own PAW data, which differ from the ground state's."}, "notes": ["The gradients are for atoms at rest. Vzz is the tensor's principal value of largest size. A coupling is the size of eQVzz/h, for the isotope's tabulated quadrupole moment Q (Stone, IAEA, INDC(NDS)-0833, 2021).", "Spin–orbit coupling is left out, which can move the gradients at and beside Ir and In. In our tests it moved some heavy elements' by next to nothing, and Bi's in Bi₂Se₃ by over half."], "caution": "Some of these results are doubtful; see the notes after them.", "values": {"sites": {"Ir": {"Vzz_1e21_V_per_m2": -2.05, "asymmetry": 0.0, "Vzz_axis": "along c (towards a neighbouring Zn)", "isotope": "191Ir", "quadrupole_coupling_size_MHz": 40.5, "highest_NQR_line_MHz": 20.3}, "Zn": {"Vzz_1e21_V_per_m2": -10.5, "asymmetry": 0.0, "isotope": "67Zn", "quadrupole_coupling_size_MHz": 31.0, "highest_NQR_line_MHz": 9.29}, "In": {"Vzz_1e21_V_per_m2": 10.5, "asymmetry": 0.57, "isotope": "115In", "quadrupole_coupling_size_MHz": 197, "highest_NQR_line_MHz": 31.9}}}, "structure": {"cell": {"a": 6.905, "c": 10.47}, "sites": [["Ir", "4a", 0, 0, 0.25], ["Zn", "4c", 0, 0, 0], ["In", "16l", 0.1575, 0.6575, 0.1389]], "relaxed_in": "r²SCAN", "starting_structure": "a calculated one from the Alexandria database"}, "ground_state": {"method": "r²SCAN", "program": "dft", "energy_above_hull_meV_per_atom": 19, "magnetic_order": "none"}, "notes_on_the_results": {"notes": ["By Löwdin's projections in the DFT code, Ir's d orbitals hold 8.28 electrons, and dxy + dx²−y² − (dxz + dyz)/2 − dz² is −0.02, with z along the axis of Vzz. These counts move charge from anions to cations, so they compare only between sites with like neighbours, and to about 0.03 electron. A positive imbalance makes Vzz more positive, but uneven p orbitals, which aren't counted, often outweigh it.", "The gradient at Ir is less sure than the known error says.", "At Zn and In, a coarser mesh of k-points may change the gradient by up to a quarter, or by 0.04 × 10²¹ V/m² where it is small."]}, "run_times": {"this_property": ["r²SCAN single point with electric field gradients (12 atoms, 9×9×9 k-mesh): 44 s on 4 vCPUs (Intel Xeon).", "r²SCAN single point with electric field gradients on a coarser k-mesh as a check (12 atoms, 7×7×7 k-mesh): 40 s on 4 vCPUs (Intel Xeon).", "r²SCAN single point (12 atoms, 7×7×7 k-mesh): 29 s on 4 vCPUs (AMD EPYC).", "Together these used 7.5 vCPU-minutes."]}}